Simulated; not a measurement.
{"formula": "Sr2Au3InAl4", "space_group": "P-4m2", "property": "electric field gradients and quadrupole couplings", "method": {"name": "r²SCAN", "program": "dft", "known_error": "These runs use's own PAW data, which differ from the ground state's."}, "notes": ["The gradients are for atoms at rest. Vzz is the tensor's principal value of largest size. A coupling is the size of eQVzz/h, for the isotope's tabulated quadrupole moment Q (Stone, IAEA, INDC(NDS)-0833, 2021). A site's number counts its element's sites in the structure's order.", "Spin–orbit coupling is left out, which can move the gradients at and beside Au and In. In our tests it moved some heavy elements' by next to nothing, and Bi's in Bi₂Se₃ by over half.", "At Sr, In, Al1, Al2 and Al3, a coarser mesh of k-points may change the gradient by up to a quarter, or by 0.04 × 10²¹ V/m² where it is small."], "caution": "Some of these results are doubtful; see the notes after them.", "values": {"sites": {"Sr": {"Vzz_1e21_V_per_m2": 2.9, "asymmetry": 0.3, "isotope": "87Sr", "quadrupole_coupling_size_MHz": 21.4, "highest_NQR_line_MHz": 3.53}, "Au1": {"Vzz_1e21_V_per_m2": -9.42, "asymmetry": 0.0, "Vzz_axis": "along c", "isotope": "197Au", "quadrupole_coupling_size_MHz": 125, "highest_NQR_line_MHz": 62.3}, "Au2": {"Vzz_1e21_V_per_m2": 1.71, "asymmetry": 0.12, "Vzz_axis": "at right angles to c", "isotope": "197Au", "quadrupole_coupling_size_MHz": 22.7, "highest_NQR_line_MHz": 11.4}, "In": {"Vzz_1e21_V_per_m2": -11.7, "asymmetry": 0.0, "isotope": "115In", "quadrupole_coupling_size_MHz": 219, "highest_NQR_line_MHz": 36.5}, "Al1": {"Vzz_1e21_V_per_m2": -0.11, "asymmetry": 0.0, "isotope": "27Al", "quadrupole_coupling_size_MHz": 0.392, "highest_NQR_line_MHz": 0.117}, "Al2": {"Vzz_1e21_V_per_m2": -0.02}, "Al3": {"Vzz_1e21_V_per_m2": 0.55, "asymmetry": 0.91, "isotope": "27Al", "quadrupole_coupling_size_MHz": 1.95, "highest_NQR_line_MHz": 0.524}}}, "structure": {"cell": {"a": 4.465, "c": 10.965}, "sites": [["Sr", "2g", 0, 0.5, 0.2549], ["Au", "1a", 0, 0, 0], ["Au", "2g", 0, 0.5, 0.6231], ["In", "1b", 0.5, 0.5, 0], ["Al", "1c", 0.5, 0.5, 0.5], ["Al", "1d", 0, 0, 0.5], ["Al", "2g", 0, 0.5, 0.8554]], "relaxed_in": "r²SCAN", "starting_structure": "a calculated one from the Alexandria database"}, "ground_state": {"method": "r²SCAN", "program": "dft", "energy_above_hull_meV_per_atom": 28, "magnetic_order": "none"}, "notes_on_the_results": {"notes": ["At Au2, a coarser mesh of k-points changes the gradient by 12%.", "By Löwdin's projections in the DFT code, Au1's d orbitals hold 9.60 electrons, and dxy + dx²−y² − (dxz + dyz)/2 − dz² is +0.01, with z along the axis of Vzz; Au2's d orbitals hold 9.55 electrons, and dxy + dx²−y² − (dxz + dyz)/2 − dz² is 0.00, with z along the axis of Vzz. These counts move charge from anions to cations, so they compare only between sites with like neighbours, and to about 0.03 electron. A positive imbalance makes Vzz more positive, but uneven p orbitals, which aren't counted, often outweigh it.", "The gradient at Au1 and Au2 is less sure than the known error says. Those of linear gold(I) were 11 to 38% too small, and those of square-planar gold(III) up to 1.9 mm/s off, most of all where the measured one is near zero.", "At Al2 the asymmetry comes out as 0.00, and 27Al's coupling and highest NQR line as 0.06 and 0.018 MHz. Only Vzz is given as a value, and it shows only that the gradient is near zero, since in a metal so small a one may be mostly the k-mesh's noise.", "Where the asymmetry is near 1, Vzz's sign and axis say little."]}, "run_times": {"this_property": ["r²SCAN single point with electric field gradients (10 atoms, 1,800 k-points): 3.7 min on 4 vCPUs (Intel Xeon).", "r²SCAN single point with electric field gradients on a coarser k-mesh as a check (10 atoms, 784 k-points): 36 s on 4 vCPUs (Intel Xeon).", "r²SCAN single point (10 atoms, 384 k-points): 29 s on 4 vCPUs (AMD EPYC).", "Together these used 19 vCPU-minutes."]}}